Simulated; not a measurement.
{"formula": "Cs3CeY2Se6", "space_group": "C2/m", "property": "refractive index and optical absorption", "method": {"name": "r²SCAN+rVV10 by independent particles, moved to HSE06's gap, without excitons, local fields, phonons or spin–orbit coupling", "program": "dft", "known_error": "We have no test on magnets, and in our tests on 54 other crystals with direct gaps over 1.2 eV, it missed the refractive index measured below the gap by 3% on average."}, "notes": ["Spin–orbit coupling, which is left out, splits a partly filled f shell, and may change the gap and this spectrum markedly.", "The onsets share the error of HSE06's gap. We have no test on such magnets, and in our tests on 44 magnetic insulators of 3d metals HSE06 missed the measured gap by 0.7 eV on average.", "Coordinates of k are in the reciprocal axes of the conventional cell.", "The remaining notes are on the crystal's structure and ground state.", "r²SCAN leaves the 4f electron of trivalent Ce at the Fermi level, which can make an insulator a metal. A partly filled 4f shell has several states in r²SCAN, and a calculation can end in one that is up to 0.1 eV per atom above the lowest.", "Beside the open 4f shell of trivalent Ce, Eu or Yb, the gap in r²SCAN+rVV10 usually opens at the 4f levels, and was 4 to 8 times too narrow in our tests on five oxides.", "r²SCAN+rVV10 can choose the wrong magnetic order, or give one to a crystal that really has none."], "caution": "Some of these results are doubtful; see the notes after them.", "structure": {"cell": {"a": 7.412, "b": 12.838, "c": 8.675, "beta": 106.56}, "sites": [["Cs", "2a", 0, 0, 0], ["Cs", "4g", 0, 0.3354, 0], ["Ce", "2d", 0, 0.5, 0.5], ["Y", "4h", 0, 0.1669, 0.5], ["Se", "4i", 0.2199, 0, 0.6876], ["Se", "8j", 0.2343, 0.3287, 0.6887]], "relaxed_in": "r²SCAN+rVV10", "starting_structure": "a calculated one from the Alexandria database"}, "values": {"refractive_index_at_long_wavelengths": 2.07, "electronic_permittivity": 4.28, "refractive_index_at_589_nm": 2.13, "refractive_index_at_589_nm_by_polarisation": {"perpendicular to the ab plane": 2.09, "along b": 2.15, "along a": 2.15}, "birefringence_at_long_wavelengths": 0.053, "birefringence_at_589_nm": 0.063, "abbe_number": 25, "onset_of_direct_absorption_at_1_per_μm_eV": 3.29, "onset_above_band_gap_eV": 0.58, "onset_of_direct_absorption_at_10_per_μm_eV": 5.06, "direct_absorption_at_589_nm_per_μm": 0, "efficiency_of_an_ideal_solar_cell_0.5_μm_thick_by_direct_absorption_percent": 1.3}, "ground_state": {"method": "r²SCAN+rVV10", "program": "dft", "energy_above_hull_meV_per_atom": 3, "magnetic_order": "ferromagnetic", "kind_of_order_is_decided_in_this_method": false}, "notes_on_the_results": {"notes": ["Every transition is moved up by 2.22 eV, which makes the least direct gap 3.01 eV, as in HSE06. The band gap in HSE06 is 2.71 eV, and without a phonon or the flip of a spin nothing is absorbed between the two.", "The transition across r²SCAN+rVV10's least direct gap, at the zone-boundary point k = (0, 1, 0), is forbidden or nearly so: its Kane energy 2|p|²/m is under 0.01 eV. The first transition at that point whose mean Kane energy is 1 eV or more lies 2.02 eV higher.", "Some polarisation reaches 1 per μm at 3.27 eV, but from 3.35 to 4.90 eV none does, and only at 4.95 eV do they all. The first polarisation lies along b and the last at 6° from c, 90° apart. In between, the strongest absorption falls back to 0.11 per μm, at 4.48 eV.", "Up to 10 eV, the mean ε₂, smoothed by 0.1 eV, has peaks of 6.3 at 5.9 eV and 8.5 at 8.8 eV.", "Sunlight (AM1.5G) offers 3.9 mA/cm² above the band gap of 2.71 eV, of which a film 500 nm thick on a mirror, with no reflection at its front, absorbs 0.6 by direct transitions. With only the radiative loss of a perfect absorber with that gap, a film's efficiency would be 1.3%. That is as uncertain as the absorption near the edge.", "The shift exceeds the gap that it corrects, so the strength of the absorption near the edge is uncertain. Where that absorption is strong, the index is uncertain too, even at long wavelengths. In a magnet one shift for all transitions is crude, and those within an ion's own shell, which colour many such crystals, are missing. r²SCAN+rVV10 misplaces the f levels of Ce, so the transitions from or to them are unreliable.", "A weaker band lies below the main absorption, and the onset at 1 per μm may be either's.", "The remaining notes are on the crystal's structure and ground state.", "The magnetic order is undecided, since the lowest states are too close to rank with confidence. The spins lie 7.4 Å or more apart and hardly couple, so they would be paramagnetic at all but the lowest temperatures."]}, "run_times": {"this_property": ["HSE06 single point with band energies, with its SCF unconverged (12 atoms, 3×3×3 k-mesh, bands at 5 k-points, spin-polarised): 64 s on 16 vCPUs (AMD EPYC).", "HSE06 single point with band energies (12 atoms, 3×3×3 k-mesh, bands at 5 k-points, spin-polarised): 9.2 min on 16 vCPUs (Intel Xeon).", "r²SCAN+rVV10 single point with independent-particle optics, 2 runs (12 atoms, 100 k-points, spin-polarised): 95 s (1 k-point for the optics, 42 empty bands) and 18 min (91 empty bands, k·p interpolation between the k-points) on 16 vCPUs.", "Together these used 7.9 vCPU-hours."]}}